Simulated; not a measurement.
{"formula": "LiSr2BiO", "space_group": "P4/mmm", "property": "effective masses", "method": {"name": "r²SCAN without spin–orbit coupling or phonons, as the bare bands' conductivity masses, averaged over each edge's carriers at 300 K", "program": "The DFT code and BoltzTraP2 26.3.1", "known_error": "In our tests on two lead chalcogenides, of whose gaps spin–orbit coupling takes much, masses without it were about four times the measured ones or more."}, "notes": ["A carrier's mass is the harmonic mean over directions.", "The distance to the next band is the least at one k-point, among the states within 0.1 eV of the edge.", "The remaining notes are on the crystal's structure and ground state.", "Without spin–orbit coupling, the gap in r²SCAN of a compound of Pb, Bi or Po can be far wider than the real one, as it is in PbTe and Bi₂Te₃.", "With spin–orbit coupling a gap in r²SCAN is usually too narrow, so it needn't be nearer the real one than the gap without."], "caution": "Some of these results are doubtful; see the notes after them.", "structure": {"cell": {"a": 5.121, "c": 4.581}, "sites": [["Li", "1a", 0, 0, 0], ["Sr", "2e", 0, 0.5, 0.5], ["Bi", "1c", 0.5, 0.5, 0], ["O", "1b", 0, 0, 0.5]], "relaxed_in": "r²SCAN", "starting_structure": "a calculated one from the Alexandria database"}, "values": {"electron_mass_mₑ": 0.2, "electron_masses_by_direction_mₑ": {"in the ab plane": 0.24, "along c": 0.14}, "electron_density_of_states_mass_mₑ": 0.18, "effective_density_of_conduction_states_at_300_K_per_cm3": 2e+18, "conduction_bottom_at": "Γ", "distance_to_the_next_conduction_band_eV": 1.39, "hole_mass_mₑ": 0.14, "hole_masses_by_direction_mₑ": {"in the ab plane": 0.59, "along c": 0.057}, "hole_density_of_states_mass_mₑ": 0.25, "effective_density_of_valence_states_at_300_K_per_cm3": 3.2e+18, "valence_top_at": "Γ", "distance_to_the_next_valence_band_eV": 0.69}, "ground_state": {"method": "r²SCAN", "program": "dft", "energy_above_hull_meV_per_atom": 70, "magnetic_order": "none"}, "notes_on_the_results": {"notes": ["Spin–orbit coupling, which is left out, takes much of HSE06's gap, so the real masses may be far from these, and even several times lighter.", "Spin–orbit coupling may invert these bands, which would make these masses false."]}, "run_times": {"this_property": ["r²SCAN single point with band energies, 6 runs (5 atoms, 180 k-points): from 7 s (bands at 162 k-points) to 16 s (bands at 320 k-points) on 4 vCPUs (Intel Xeon), summing to 70 s.", "BoltzTraP2, band interpolation and Boltzmann transport (5 atoms, 2 bands, 311 irreducible k-points): 11 s on 4 vCPUs (AMD EPYC).", "Together these used 5.4 vCPU-minutes."]}}